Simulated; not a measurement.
{"formula": "La3SbS6", "space_group": "Cmc2_1", "property": "second-order optical susceptibility", "method": {"name": "r²SCAN perturbation theory to third order, for the electrons at low frequency with the ions held, on the structure from r²SCAN+rVV10", "program": "The DFT code, with our own scripts for the figures over directions", "known_error": "In our tests on 17 crystals with gaps over 1.5 eV in r²SCAN, a main entry was typically 15% from the one measured with infrared light and at worst 3 times it, in NaNO₂, and small entries were far rougher."}, "notes": ["The response has local fields but no excitons, and keeps r²SCAN's own gap, which is about 1.6 eV on its k-mesh, though a mesh can miss the band edges.", "d is half of χ⁽²⁾, in Voigt's notation with x, y and z along a, b and c. Symmetry, and Kleinman's at low frequency, gives the entries that aren't listed, and all change sign in the inverted crystal.", "A powder's d is Kurtz and Perry's root mean square over orientations, which ignores phase matching. The largest d is a size, without its sign.", "The values leave out spin–orbit coupling.", "The remaining notes are on the crystal's structure and ground state.", "The gap in r²SCAN+rVV10 is typically 20 to 30% too narrow, by our tests."], "caution": "Some of these results are doubtful; see the notes after them.", "structure": {"cell": {"a": 11.065, "b": 13.846, "c": 7.078}, "sites": [["La", "4a", 0, 0.0998, 0], ["La", "8b", 0.186, 0.3979, 0.0814], ["Sb", "4a", 0, 0.326, 0.6091], ["S", "4a", 0, 0.2699, 0.2306], ["S", "4a", 0, 0.4849, 0.8358], ["S", "8b", 0.162, 0.2412, 0.7846], ["S", "8b", 0.1638, 0.024, 0.2892]], "relaxed_in": "r²SCAN+rVV10", "starting_structure": "a calculated one from the Alexandria database"}, "values": {"powder_d_pm_per_V": 31.8, "largest_d_with_pump_and_harmonic_polarised_alike_pm_per_V": 57.2, "light_polarised_for_that_d": "along c", "d_pm_per_V": {"d33": -57.2, "d32": -25.9, "d31": 5.72}, "refractive_indices_for_light_polarised": {"along a": 2.489, "along b": 2.648, "along c": 2.783}, "miller_ratio_pm_per_V": 0.148}, "ground_state": {"method": "r²SCAN+rVV10", "program": "dft", "energy_above_hull_meV_per_atom": 49, "magnetic_order": "none"}, "notes_on_the_results": {"notes": ["Miller's ratio is the powder's d over the cube of the mean linear susceptibility. The run bounds its own numerical error at 0.12 pm/V in an entry of d.", "A vibration at Γ is imaginary, at 41i cm⁻¹, so in r²SCAN+rVV10 the crystal would distort, unless zero-point motion or heat holds it. The values are for the structure as it stands."]}, "run_times": {"this_property": ["r²SCAN DFPT Raman tensors and χ⁽²⁾ with their ground state (20 atoms, 36 k-points, further k-points of its own for the field's response): 3.3 min on 16 vCPUs (Intel Xeon)."]}}